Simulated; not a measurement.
{"formula": "BaMn2Ge2", "space_group": "I4/mmm", "property": "optical response and colour of a metal", "method": {"name": "r²SCAN", "program": "dft", "known_error": "In our tests on 21 metals, its reflectance near 633 nm missed the measured one by 4 percentage points in the median, but by 19 to 28 in copper, TiN and AuAl₂, and in an earlier test by 38 in VN."}, "notes": ["The spectrum is that of independent particles, without local fields or spin–orbit coupling. The free electrons' damping isn't calculated, but taken as 0.1 eV. The transitions between bands are smeared by 0.1 eV, and their lifetimes, which would smooth peaks and dips, are left out.", "A reflectance is a flat surface's at normal incidence, and the colour is that of its mirror reflection in daylight. They and ε are means over polarisations. The film is free-standing and has that mean ε, and the sunlight is AM1.5G. The sphere is far smaller than the wavelength, and a value for a range is a mean over photon energy. The dip is the lowest clear local minimum from 390 to 750 nm, and its place is only rough.", "These are the figures of the magnetic order that is given, and can change much with that order. The plasma energy and colour can be far off if the moments are false.", "The remaining notes are on the crystal's structure and ground state.", "r²SCAN can give a metal moments that are too large, or that the real one lacks, and can choose the wrong order.", "r²SCAN's large moments on Mn made several metals' volumes over 5% too large in our tests."], "caution": "Some of these results are doubtful; see the notes after them.", "values": {"unscreened_plasma_energy_of_free_electrons_eV": null, "polarisation_of_plasmon_and_onset": "none, as they are those of the mean ε", "lowest_plasmon_eV": null, "interband_onset_eV": null, "reflectance_percent": {"450 nm": 44, "550 nm": 48, "633 nm": 48, "650 nm": 48}, "permittivity_at_633_nm": {"ε1": 10, "ε2": 20}, "dip_in_reflectance": {"wavelength_nm": 480, "reflectance_percent": 39}, "interband_ε2": {"0.5 eV": 16, "0.75 eV": 13, "1 eV": 12, "1.25 eV": 13, "1.5 eV": 16, "2 eV": 20, "3 eV": 18, "5 eV": 7.1}, "colour_CIELAB": {"L*": 74, "a*": 0, "b*": 4, "C*": 4}, "sunlight_absorbed_by_an_opaque_piece_percent": 54, "daylight_through_a_10_nm_film_percent": 25, "width_of_hyperbolic_range_eV": 0.0, "absorption_of_a_small_sphere_in_water_um2_per_um3": {"400 to 700 nm": 12, "700 to 1350 nm": 3.4}, "mean_interband_ε2_from_800_to_2500_nm": 13}, "structure": {"cell": {"a": 4.472, "c": 10.969}, "sites": [["Ba", "2a", 0, 0, 0], ["Mn", "4d", 0, 0.5, 0.25], ["Ge", "4e", 0, 0, 0.3729]], "relaxed_in": "r²SCAN", "starting_structure": "a calculated one from the Materials Project"}, "ground_state": {"method": "r²SCAN", "program": "dft", "energy_above_hull_meV_per_atom": 0, "magnetic_order": "antiferromagnetic"}, "notes_on_the_results": {"notes": ["In this method it is a semimetal, whose few free carriers depend on how the Fermi level is smeared. Their plasma energy comes out about 1.0 eV (1.0 across c and 0.9 along c), which is too rough to count as a value, and the plasmon gets none either.", "Up to 8 eV, the mean ε₂ of the transitions between bands has local peaks of 20 at 1.9 eV and 17 at 3.0 eV. It is already over 1 at 0.3 eV, the lowest energy that is looked at, so no onset is given.", "At 633 nm, by axis, ε is 10 + 15i across c and 9.7 + 31i along c. Depending on the polarisation, it reflects 44% across c and 57% along c, a contrast of 13 points.", "Between 0.5 and 5 eV, a small sphere of it in water absorbs with its most prominent peak at 2.52 eV, where its cross-section for each volume is 16 μm² per μm³ and ε is 3.7 + 11i for the polarisation that absorbs most. By 5 eV that cross-section has risen further, to 58. The sphere's plasmon needs ε₁ near −3.5 and a small ε₂.", "From 3.28 eV to 4.19 eV, ε₁ is negative for one polarisation and positive for another, and that is the widest of several such stretches. But to count as hyperbolic it has to be larger in size than ε₂ in both, and no such range is 0.05 eV wide. Within that stretch it comes nearest at 3.52 eV, where ε is 2.8 + 11i across c and −4.6 + 11i along c."]}, "run_times": {"this_property": ["r²SCAN single point with independent-particle optics (5 atoms, 864 k-points, 47 empty bands, spin-polarised): 17 min on 4 vCPUs (AMD EPYC)."]}}